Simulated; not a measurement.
{"material": "amorphous SiO₂/largely crystalline HfO₂ with an oxide layer of 75% Gd and 25% Lu", "family": "dipole layers between amorphous silica and largely crystalline hafnia", "design": {"dopant": "Gd", "codopant": "Lu", "share": 25}, "added_cations_1e14_per_cm2": {"Gd": 5.44, "Lu": 1.81}, "method": "Learned potentials made this structure. NEP89 quenched the two films, and PET-MAD relaxed them, and then, with every mass set to 25 u, melted the middle of the stack at 5000 K, held it at 3200 K for 4.5 ps, cooled it to 1400 K in 9 ps and then to 100 K, and relaxed it. r²SCAN in VASP at 420 eV (PAW, Γ point, dipole correction) then relaxed it for up to 12 steps, towards 0.12 eV/Å. Atoms tagged 0 stayed where the potentials put them, and those tagged 2 moved as one body. A threshold shift is the vacuum step of a blank, which is the same stack with a layer of HfO₂, less this stack's. The learned potential is poor for open 4f shells, so it melted Y in place of Gd, and only the DFT relaxation tells the two apart. There Gd is trivalent, with its 4f electrons held in the core, so their levels are left out of the gap. Our DFT code has no PAW file of Eu, Gd or Yb with 4f in the core, so VASP calculated these cells. The undoped ones are our DFT code's.", "check_against_measurements": "This method missed its check: for six elements, differences between mean shifts were 0.32 V off, where 0.25 was allowed and predicting no change gives 0.44. That supports a large change's direction, and not its size. The other quantities are unchecked. Measured with Gd alone, in other stacks: about −0.35 V from a cap of unknown dose, though +0.11 V without the gate's silicon overlayer (Caraveo-Frescas et al., Applied Physics Letters, 2012). No measured shift was compared for Lu.", "limits": "There is no silicon channel, gate metal or fixed charge, and the layer was put at the interface by hand. The potentials have no explicit long-range electrostatics. PET-MAD's energies favour large dipoles more than r²SCAN's do, so it probably exaggerates differences between layers. The slab's free faces can set its gap. The melt's height is fixed by an assumed volume for each oxide, which the added thickness mostly repeats.", "note": "This is one small glass. Its step scatters from glass to glass by 0.6 to 1.2 V, depending on the layer, so only the mean of many is a prediction. A state's shares are of its weight inside VASP's PAW spheres, and another division would give other shares.", "zero_of_the_shifts": "The blank only adds HfO₂ to HfO₂, which should shift nothing, yet its vacuum step lies 0.26 ± 0.05 V from that of the stack with no layer, for an unknown cause. So the zero of these shifts is unsure by about that much, and those from the blank were mostly more negative than the measured ones.", "threshold_shift_of_all_cells_V": {"mean": -0.464, "standard_error": 0.085, "cells": 128, "mean_from_the_stack_with_no_layer": -0.2}, "r2SCAN": {"vacuum_step_hafnia_less_silica_eV": 1.717, "slab_gap_eV": 1.505, "highest_filled_state_shares": {"Si": 0.0, "O": 0.95, "Hf": 0.05, "Lu": 0.0, "Gd": 0.0}, "lowest_empty_state_shares": {"Si": 0.36, "O": 0.64, "Hf": 0.0, "Lu": 0.0, "Gd": 0.0}, "threshold_shift_V": -3.343, "largest_force_left_eV_per_angstrom": 0.378, "dopants": {"Gd": {"effective_coordination_number": 5.39, "oxygen_bond_angstrom": 2.305, "share_of_its_oxygens_on_Si": 0.46, "share_of_its_oxygens_on_Hf": 0.62}, "Lu": {"effective_coordination_number": 4.59, "oxygen_bond_angstrom": 2.164, "share_of_its_oxygens_on_Si": 0.6, "share_of_its_oxygens_on_Hf": 0.4}}, "Si_O_Si_bridges": 37, "oxygens_on_one_Si": 20, "O_O_bonds": 0}, "structure_from_the_learned_potentials": {"cell_angstrom": [10.5, 10.5, 29.0], "elements": "Si Si O O Si O O Si O Si Si Si O O O O Si Si O O O O Si O O O O O Si O Si O O O O O Si O Si O Si O O O O O O O O O Si O Si Si Si Si O Si O O O O O Si Si O O O O O O Si O O O O O O Hf O O O O O Hf O O Hf O Hf O O Hf O O O Hf Hf O Hf Hf O O Hf O O O O Hf Hf O Hf Hf Hf O O O O Hf O O O O O O O Hf O Hf Hf O O Hf O O O O Hf Hf Hf O Hf O O O O Lu O Gd O Lu O O Gd O O O O Gd Gd Gd Gd O O", "tags": "10011110111001011101001010100101101010011100011111101000111000010011101011221221211222222111112112122221121222212121111222111111212221212121112211111111111111111111", "positions_angstrom": [[8.347, 7.18, 12.841], [10.06, 7.42, 6.16], [2.42, 7.739, 7.299], [3.197, 8.098, 9.672], [2.837, 1.525, 14.182], [0.569, 3.549, 9.177], [6.263, 6.117, 9.649], [6.4, 3.985, 6.707], [5.442, 9.438, 10.041], [5.489, 4.81, 13.549], [0.608, 0.784, 11.933], [7.18, 6.887, 5.854], [9.618, 8.591, 7.212], [9.073, 2.224, 13.495], [2.889, 2.609, 8.223], [1.371, 10.476, 10.574], [0.641, 3.516, 10.794], [7.504, 5.52, 8.957], [6.654, 5.325, 5.764], [8.084, 5.592, 12.81], [2.307, 5.9, 5.503], [6.117, 7.909, 5.123], [3.59, 4.446, 11.246], [0.992, 3.598, 6.697], [4.273, 4.032, 9.827], [8.722, 7.001, 5.294], [9.733, 7.226, 11.823], [6.251, 1.048, 8.271], [8.091, 9.01, 7.577], [4.488, 3.919, 12.46], [3.432, 8.661, 8.149], [1.627, 1.224, 13.051], [2.866, 2.993, 14.867], [0.709, 1.144, 8.144], [0.063, 2.08, 11.149], [4.889, 4.062, 7.276], [10.053, 6.176, 10.653], [2.571, 5.163, 7.977], [4.986, 8.916, 5.748], [1.943, 7.903, 12.139], [1.634, 0.219, 9.056], [2.36, 0.516, 15.409], [0.806, 8.001, 5.256], [0.138, 6.085, 6.921], [6.625, 2.439, 6.126], [9.859, 10.437, 12.489], [6.848, 1.081, 10.78], [7.312, 8.126, 12.115], [10.183, 4.689, 11.319], [8.947, 5.963, 9.442], [2.304, 7.224, 10.765], [2.778, 10.134, 8.142], [2.034, 7.817, 16.428], [1.266, 2.675, 8.032], [3.678, 4.028, 8.343], [6.469, 0.862, 6.646], [0.975, 6.612, 10.003], [8.844, 0.624, 13.64], [8.986, 7.51, 14.297], [7.447, 4.266, 7.906], [7.717, 10.283, 6.59], [4.834, 8.659, 7.355], [3.55, 8.438, 5.062], [6.551, 0.034, 9.62], [1.484, 5.181, 6.751], [7.299, 7.582, 7.34], [2.14, 3.728, 11.316], [7.856, 9.574, 9.06], [7.264, 0.303, 13.692], [5.354, 0.035, 5.721], [3.386, 2.023, 17.821], [2.321, 7.546, 5.684], [10.362, 9.247, 19.592], [4.69, 6.868, 19.038], [3.657, 4.384, 23.887], [6.103, 7.878, 23.935], [7.557, 0.671, 20.227], [6.422, 6.126, 22.123], [7.539, 0.878, 22.403], [0.282, 2.342, 16.142], [3.702, 6.123, 21.927], [3.338, 5.013, 17.411], [3.875, 9.684, 18.913], [8.956, 9.626, 21.926], [7.54, 4.377, 22.409], [8.91, 7.878, 23.884], [3.656, 0.879, 23.878], [2.291, 7.875, 22.404], [6.098, 0.873, 23.928], [9.178, 2.904, 17.277], [5.016, 4.892, 15.107], [8.634, 8.735, 17.225], [8.652, 9.8, 18.903], [2.21, 6.534, 15.395], [8.904, 0.88, 23.879], [9.293, 0.02, 15.067], [2.908, 6.103, 19.18], [10.204, 6.126, 23.512], [8.595, 6.243, 18.775], [2.291, 4.377, 22.409], [4.956, 9.624, 23.506], [6.421, 2.628, 22.12], [1.176, 9.626, 22.125], [6.847, 2.57, 19.582], [2.408, 4.339, 20.17], [6.101, 4.373, 23.938], [8.52, 4.326, 15.881], [8.95, 2.631, 21.926], [4.953, 6.124, 23.514], [2.288, 0.878, 22.407], [3.701, 2.634, 21.928], [9.573, 4.871, 19.673], [7.542, 7.876, 22.408], [3.663, 0.084, 17.053], [1.172, 6.125, 22.118], [0.189, 5.043, 14.251], [7.069, 2.586, 17.598], [6.53, 9.904, 18.199], [1.784, 9.572, 19.645], [8.908, 4.384, 23.884], [3.704, 9.624, 21.922], [1.171, 2.626, 22.117], [1.628, 10.24, 17.751], [0.861, 8.672, 15.672], [8.979, 3.028, 19.276], [7.426, 4.523, 20.312], [6.553, 6.208, 19.433], [2.257, 0.952, 20.312], [10.203, 9.625, 23.514], [3.508, 2.553, 19.759], [0.853, 7.874, 23.934], [0.847, 0.878, 23.936], [4.953, 2.626, 23.513], [5.164, 1.307, 20.034], [0.851, 4.374, 23.935], [7.028, 8.07, 20.181], [3.66, 7.877, 23.877], [5.609, 9.827, 19.898], [10.202, 2.627, 23.511], [8.879, 4.157, 13.953], [6.42, 7.874, 15.764], [0.397, 0.292, 16.279], [6.427, 9.625, 22.115], [8.95, 6.128, 21.926], [0.012, 4.475, 17.936], [5.454, 6.256, 12.878], [5.612, 7.551, 11.166], [3.411, 6.051, 11.092], [5.003, 3.27, 16.816], [6.686, 3.665, 13.587], [4.793, 6.656, 16.391], [6.436, 5.772, 17.485], [5.148, 3.703, 19.177], [7.038, 9.91, 15.968], [9.372, 0.799, 17.692], [2.281, 7.744, 20.338], [3.513, 8.538, 16.408], [1.73, 7.238, 17.906], [1.587, 4.339, 16.002], [6.007, 1.746, 12.638], [0.696, 7.237, 13.878], [8.19, 6.762, 16.482], [4.166, 1.126, 13.406], [5.24, 0.86, 16.174]]}, "structure_after_r2SCAN": {"cell_angstrom": [10.5, 10.5, 29.0], "elements": "Si Si O O Si O O Si O Si Si Si O O O O Si Si O O O O Si O O O O O Si O Si O O O O O Si O Si O Si O O O O O O O O O Si O Si Si Si Si O Si O O O O O Si Si O O O O O O Si O O O O O O Hf O O O O O Hf O O Hf O Hf O O Hf O O O Hf Hf O Hf Hf O O Hf O O O O Hf Hf O Hf Hf Hf O O O O Hf O O O O O O O Hf O Hf Hf O O Hf O O O O Hf Hf Hf O Hf O O O O Lu O Gd O Lu O O Gd O O O O Gd Gd Gd Gd O O", "tags": "10011110111001011101001010100101101010011100011111101000111000010011101011221221211222222111112112122221121222212121111222111111212221212121112211111111111111111111", "positions_angstrom": [[8.362, 7.222, 12.747], [10.06, 7.42, 6.16], [2.42, 7.739, 7.299], [3.241, 8.042, 9.642], [2.812, 1.496, 14.045], [0.57, 3.577, 9.151], [6.255, 6.134, 9.634], [6.4, 3.985, 6.707], [5.421, 9.456, 9.955], [5.507, 4.819, 13.474], [0.552, 0.749, 11.861], [7.18, 6.887, 5.854], [9.618, 8.591, 7.212], [9.057, 2.207, 13.351], [2.889, 2.609, 8.223], [1.353, 10.443, 10.547], [0.639, 3.49, 10.77], [7.494, 5.489, 8.988], [6.654, 5.325, 5.764], [8.128, 5.626, 12.772], [2.307, 5.9, 5.503], [6.117, 7.909, 5.123], [3.568, 4.416, 11.24], [0.992, 3.598, 6.697], [4.282, 4.054, 9.816], [8.722, 7.001, 5.294], [9.733, 7.261, 11.719], [6.251, 1.048, 8.271], [8.091, 9.01, 7.577], [4.483, 3.909, 12.439], [3.432, 8.661, 8.149], [1.522, 1.199, 13.005], [2.871, 2.986, 14.657], [0.709, 1.144, 8.144], [0.037, 2.049, 11.05], [4.889, 4.062, 7.276], [10.073, 6.175, 10.604], [2.571, 5.163, 7.977], [4.986, 8.916, 5.748], [1.932, 7.986, 12.051], [1.626, 0.209, 9.044], [2.414, 0.505, 15.296], [0.806, 8.001, 5.256], [0.138, 6.085, 6.921], [6.625, 2.439, 6.126], [9.795, 10.387, 12.349], [6.875, 1.084, 10.762], [7.321, 8.121, 11.954], [10.235, 4.704, 11.302], [8.951, 5.923, 9.415], [2.284, 7.225, 10.727], [2.778, 10.134, 8.142], [2.133, 7.841, 16.321], [1.266, 2.675, 8.032], [3.678, 4.028, 8.343], [6.469, 0.862, 6.646], [0.972, 6.632, 9.921], [8.856, 0.602, 13.542], [8.989, 7.622, 14.182], [7.447, 4.266, 7.906], [7.717, 10.283, 6.59], [4.834, 8.659, 7.355], [3.55, 8.438, 5.062], [6.56, 0.04, 9.614], [1.484, 5.181, 6.751], [7.299, 7.582, 7.34], [2.154, 3.622, 11.267], [7.863, 9.581, 9.051], [7.29, 0.24, 13.609], [5.354, 0.035, 5.721], [3.508, 2.071, 17.663], [2.321, 7.546, 5.684], [10.493, 9.243, 19.394], [4.831, 6.914, 18.888], [3.775, 4.403, 23.699], [6.22, 7.897, 23.747], [7.669, 0.685, 20.071], [6.54, 6.145, 21.935], [7.657, 0.897, 22.214], [0.352, 2.318, 16.037], [3.819, 6.142, 21.738], [3.452, 5.066, 17.327], [3.963, 9.715, 18.75], [9.074, 9.645, 21.738], [7.658, 4.396, 22.221], [9.028, 7.897, 23.695], [3.774, 0.898, 23.69], [2.408, 7.894, 22.216], [6.215, 0.893, 23.74], [9.254, 2.862, 17.165], [5.044, 4.961, 15.015], [8.731, 8.734, 17.135], [8.732, 9.748, 18.849], [2.277, 6.558, 15.284], [9.022, 0.899, 23.691], [9.382, 0.048, 14.95], [3.048, 6.145, 19.093], [10.322, 6.145, 23.324], [8.69, 6.256, 18.664], [2.409, 4.396, 22.221], [5.073, 9.643, 23.318], [6.539, 2.647, 21.932], [1.294, 9.646, 21.936], [6.96, 2.566, 19.473], [2.513, 4.358, 20.008], [6.219, 4.392, 23.75], [8.518, 4.236, 15.758], [9.067, 2.65, 21.738], [5.071, 6.144, 23.326], [2.405, 0.897, 22.219], [3.818, 2.653, 21.74], [9.667, 4.866, 19.53], [7.66, 7.895, 22.22], [3.744, 0.135, 16.902], [1.29, 6.144, 21.929], [0.156, 5.082, 14.213], [7.177, 2.531, 17.498], [6.604, 9.926, 18.075], [1.903, 9.616, 19.504], [9.026, 4.403, 23.696], [3.822, 9.643, 21.734], [1.288, 2.646, 21.929], [1.744, 10.316, 17.637], [0.922, 8.69, 15.614], [9.083, 3.025, 19.14], [7.553, 4.534, 20.147], [6.674, 6.216, 19.306], [2.374, 0.994, 20.146], [10.321, 9.644, 23.325], [3.623, 2.577, 19.606], [0.97, 7.893, 23.746], [0.964, 0.897, 23.748], [5.07, 2.646, 23.325], [5.267, 1.313, 19.866], [0.969, 4.393, 23.746], [7.189, 8.105, 19.996], [3.778, 7.896, 23.689], [5.672, 9.846, 19.754], [10.32, 2.646, 23.323], [8.9, 4.134, 13.866], [6.505, 7.828, 15.679], [0.447, 0.286, 16.219], [6.544, 9.644, 21.927], [9.068, 6.147, 21.738], [0.061, 4.489, 17.767], [5.492, 6.218, 12.711], [5.566, 7.592, 11.138], [3.302, 6.004, 11.103], [5.182, 3.313, 16.729], [6.71, 3.687, 13.517], [4.882, 6.679, 16.349], [6.517, 5.712, 17.372], [5.276, 3.72, 19.08], [7.137, 9.896, 15.892], [9.43, 0.773, 17.585], [2.417, 7.787, 20.18], [3.604, 8.569, 16.272], [1.87, 7.25, 17.799], [1.691, 4.34, 15.941], [5.999, 1.711, 12.654], [0.718, 7.272, 13.82], [8.306, 6.738, 16.404], [4.06, 1.05, 13.15], [5.299, 0.902, 15.961]]}, "run_times": ["melt and quench of 2 cells with the learned potential PET-MAD, 64 runs (164 atoms): 1,991 to 5,593 s each on 4 vCPUs (AMD EPYC, Intel Xeon).", "r²SCAN relaxation in VASP, 128 runs (164 atoms): 2,190 to 6,919 s each on 16 vCPUs (AMD EPYC, Intel Xeon).", "a step, with no result as it stopped with an error, 8 runs: 3,705 to 4,633 s each on 16 vCPUs (AMD EPYC, Intel Xeon)."]}